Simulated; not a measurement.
{"formula": "Ca3MgPt3", "space_group": "Cmcm", "property": "orbital make-up of the electronic states", "method": {"name": "r²SCAN, with Löwdin's projections of the states", "program": "our DFT code", "known_error": "In our tests on 61 crystals, our DFT code and VASP agreed within 0.05 eV on a centre and 1 point on a share nine times in ten, but another choice of orbitals often changes a share by 10 to 60% of itself, and typically moves a centre by 0.1 eV, or by 0.3 for an early metal's d and 0.7 for a metal's p."}, "notes": ["Our DFT code projects the states on free atoms' orbitals, made orthogonal by Löwdin's method, and our own script averages over energy, so counts and shares are approximate.", "A shell's centre is the mean energy of the middle 80% of its filled states, over all its element's atoms, and its marks are the means around their 10% and 90% points. Its count includes its share of the bonds, so a formally empty shell has one too.", "Energies are from the Fermi level, and states are counted down to −12 eV. A shell may have gaps between its marks, so its centre is a mean and needn't be a level. Weight in a distant band can pull a mark far out, and the centre too.", "Densities of states are of both spins, and are converged to about 5%, except beside narrow peaks and in dips. Those at the Fermi level are averaged over about 0.1 eV, so beside a steep edge they take in its tail.", "The empty d shell of Ca is projected on for the shares, and not for the counts.", "The d shell of Ca is wide enough to take in part of the neighbours' states, so its weight at the Fermi level can be too high.", "These states are calculated without spin–orbit coupling, which would split Pt 5d."], "caution": "Some of these results are doubtful; see the notes after them.", "values": {"filled_shells": {"Pt 5d": {"electrons_per_atom": 9.4, "centre_eV": -3.12, "lower_mark_eV": -4.3, "upper_mark_eV": -1.8}}, "states_at_the_fermi_level_per_eV_per_atom": 0.35, "mean_states_per_eV_per_atom_in_ranges_from_the_fermi_level": {"−1.5 to 0 eV": 0.34, "−0.3 to 0 eV": 0.36, "0 to 0.3 eV": 0.34, "0 to 1.5 eV": 0.5}, "shares_at_the_fermi_level_percent": {"Ca 3d": 31, "Pt 5d": 19, "the rest": 49}, "states_at_the_fermi_level_per_eV_per_atom_of_its_element": {"Ca 3d": 0.26, "Pt 5d": 0.16}}, "structure": {"cell": {"a": 4.284, "b": 10.453, "c": 14.023}, "sites": [["Ca", "4c", 0, 0.0131, 0.25], ["Ca", "8f", 0, 0.2943, 0.1073], ["Mg", "4a", 0, 0, 0], ["Pt", "4c", 0, 0.7189, 0.25], ["Pt", "8f", 0, 0.4146, 0.5878]], "relaxed_in": "r²SCAN", "starting_structure": "a calculated one from the Alexandria database"}, "ground_state": {"method": "r²SCAN", "program": "our DFT code", "energy_above_hull_meV_per_atom": 0, "magnetic_order": "none"}, "notes_on_the_results": {"notes": ["Within 1.5 eV of the Fermi level the density of states, per eV and atom and averaged over about 0.1 eV, is highest (0.67) at the upper end of that range. Within 1.5 eV of the Fermi level it is lowest (0.19) at −1.45 eV.", "The rest of the states lies in shells that aren't named, such as most elements' outer s, or in no orbital, as between the atoms. At the Fermi level it is so large that the named shells are a poor description. Most metals' empty p shells aren't projected on, so their neighbours' counts and shares take in part of that weight."]}, "run_times": {"this_property": ["Our DFT code, r²SCAN single point with density of states, 2 runs (14 atoms, 243 k-points, 1,445-point k-mesh for the density of states): 41 to 55 s each on 16 vCPUs (AMD EPYC).", "Of these, the runs added for the analysis of the shells (methods run: r²SCAN) used 11 vCPU-minutes.", "Of these, the runs added for the analysis of the Fermi level (methods run: r²SCAN) used 15 vCPU-minutes.", "A calculation may also rest on runs that weren't added for it."]}}